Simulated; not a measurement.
{"material": "Fm-3m SrF₂(111) on Fm-3m Rh(111)", "what": "A dielectric film's permittivity, and the inverse capacitance of its ideal interface, calculated in r²SCAN+rVV10", "check_against_measurements": "The interface capacitance from this method failed its check against measurements, so it is only an ideal, abrupt interface's and shouldn't be taken for a real device's. On six measured capacitors it did worse than guessing, being about 60 m²/F too low for two of amorphous Al₂O₃, for which sapphire stood in, and from 7 too low to 9 too high for the others. The permittivities were far better than guessing, but also missed the bars that were set beforehand: the static one through a few crystals with soft modes, and the electronic one narrowly.", "cell": {"method": "Both lattices are from r²SCAN+rVV10 in VASP, and the electrode is strained to fit the film. This is the pair's smallest fit, whose faces needn't be those that would grow. The learned potential PET-MAD, with D3's dispersion, relaxed 32 placings and chose the endings and how the two lie. r²SCAN+rVV10 in our DFT code then relaxed the stack to 0.01 eV/Å, within any symmetry that it nearly had, and with the electrode's last 3 Å held where that potential left it. The DFT runs have no spin. It wasn't searched for unstable modes, and nothing tests whether the two would react.", "film": {"bulk_lattice_lengths_A": [5.774, 5.774, 5.774], "atoms": 63, "thickness_between_outer_atoms_A": 21.6, "plane_at_the_interface_before_relaxing": "3 F"}, "electrode": {"bulk_lattice_lengths_A": [3.795, 3.795, 3.795], "atoms": 35, "thickness_between_outer_atoms_A": 8.8, "plane_at_the_interface_before_relaxing": "7 Rh", "strain_in_the_plane": "−0.4% and −0.4%"}, "shortest_distance_across": "2.41 Å, from the electrode's Rh to the film's F"}, "definitions": "The permittivity is along the film's normal. For a film of thickness t, 1/C per area is t/(ε ε₀) plus this one interface's inverse capacitance, and a capacitor's other interface adds its own. t counts from where the film would begin if all its atoms had the density of its middle, and each Å by which that plane is moved into the film adds 11.29/ε m²/F. A negative value only means that the film acts thinner than t. The added oxide thickness is the same quantity in Å of SiO₂. The electrode's imperfect screening is included. A small part of that, the Fermi level's rise within its bands, was worked out from its levels outside the program. Here t counts from 1.48 Å above the electrode's highest atom. Our DFT code's own output counts t from the input's dielectric_boundary, midway between the two sides, and lacks that small part, so it prints another value.", "with_relaxed_ions": {"method": "r²SCAN+rVV10, on 4×4 k-points with 0.15 eV of Gaussian smearing. A charged sheet over the film draws in 3×10¹² electrons per cm², and the values come from a straight line through the potential's change in the film. The ions relax in its field, at 0 K, with the film free along its normal and in shear but clamped in its plane. In it, freeing the ions lowered the inverse capacitance by over 2 m²/F, which is our sign to check it. Only the small part from the Fermi level's rise is taken from that run. For these values the stack was run again, after a tighter relaxation. That moved atoms up to 0.10 Å from the structure below, and for these values t counts from 1.48 Å above the highest atom under the film.", "program": "Our DFT code (PAW, with plane waves that fade out by 627 eV)", "known_error": "Untested on this build. The inverse capacitance failed its check. It can also be sensitive to how tightly a stack was relaxed.", "warnings": ["Some of these results are doubtful; see the notes after them."], "errors_from_the_lines_bend_and_any_leak_alone": {"permittivity": 0.008, "inverse_capacitance_m2_per_F": 0.03}, "static_permittivity": 6.41, "inverse_interface_capacitance_m2_per_F": -1.9, "added_oxide_thickness_A": -0.6, "notes_on_the_results": {"warnings": ["The structure below isn't a minimum, as a tighter relaxation moved atoms by up to 0.10 Å. The frozen values are from before that and the relaxed ones from after, so they differ by more than the ions' response."]}}, "with_frozen_ions": {"method": "r²SCAN+rVV10, on 4×4 k-points with 0.15 eV of Gaussian smearing. A charged sheet over the film draws in 3×10¹² electrons per cm², and the values come from a straight line through the potential's change in the film. The ions are frozen.", "program": "Our DFT code (PAW, 500 eV)", "known_error": "The permittivity was 5% too high on average, against 36 measured crystals. This inverse capacitance wasn't compared with measurements. A k-mesh twice as fine moved it by up to 0.3 m²/F on ten electrodes. VASP repeated it within 0.5 on five of the six stacks that had a value in both codes.", "warnings": ["Some of these results are doubtful; see the notes after them."], "errors_from_the_lines_bend_and_any_leak_alone": {"permittivity": 0.0005, "inverse_capacitance_m2_per_F": 0.01}, "electronic_permittivity": 2.18, "inverse_interface_capacitance_m2_per_F": 0.2, "added_oxide_thickness_A": 0.1, "notes_on_the_results": {"warnings": ["The structure below isn't a minimum, as a tighter relaxation moved atoms by up to 0.10 Å. The frozen values are from before that and the relaxed ones from after, so they differ by more than the ions' response."]}}, "bulk_crystal": {"method": "The dielectric response of the film's bulk crystal in r²SCAN+rVV10, along the film's normal, at 0 K and in a fixed cell", "program": "our DFT code", "known_error": "Against measurements, the electronic value was 5% too high on average (41 crystals). The static one was a median of 5% off (43), but up to 60% too high where a mode is soft, and over three times too high in rutile.", "pressure_at_this_lattice_GPa": -0.4, "static_permittivity": 6.49, "electronic_permittivity": 2.18}, "structure": {"about": "As relaxed above. The first 63 atoms are the film's.", "cell_in_the_plane_A": [[0.0, 7.072], [-6.124, -3.536]], "symbols": "F Sr F F Sr F F Sr F F Sr F F Sr F F Sr F F Sr F F Sr F F Sr F F Sr F F Sr F F Sr F F Sr F F Sr F F Sr F F Sr F F Sr F F Sr F F Sr F F Sr F F Sr F Rh Rh Rh Rh Rh Rh Rh Rh Rh Rh Rh Rh Rh Rh Rh Rh Rh Rh Rh Rh Rh Rh Rh Rh Rh Rh Rh Rh Rh Rh Rh Rh Rh Rh Rh", "positions_A": "-4.08 2.35 38.62; -4.09 -0.01 37.82; -2.04 1.17 36.98; -4.09 -0.01 35.35; -2.04 1.17 34.51; -4.09 2.35 33.68; -2.04 1.17 32.01; -4.09 2.35 31.18; -4.09 -0.01 30.35; -4.09 2.35 28.69; -4.09 -0.01 27.86; -2.04 1.17 27.03; -4.09 -0.01 25.36; -2.04 1.17 24.54; -4.08 2.35 23.71; -2.05 1.17 22.04; -4.08 2.35 21.21; -4.09 -0.02 20.39; -4.08 2.35 18.74; -4.09 -0.03 17.93; -2.11 1.12 17.08; -6.13 -1.19 38.62; -6.13 3.53 37.82; -4.08 4.71 36.98; -6.13 -3.54 35.35; -4.09 -2.36 34.51; 0.00 2.35 33.68; -4.09 4.71 32.01; -6.13 -1.19 31.18; 0.00 -0.01 30.35; -6.13 -1.19 28.69; 0.00 -0.01 27.86; -4.09 4.71 27.03; 0.00 -0.01 25.36; -4.09 4.70 24.54; -6.13 -1.19 23.71; -4.09 4.70 22.04; -0.01 2.34 21.21; 0.00 -0.01 20.37; -0.05 2.35 18.73; 0.00 -0.01 17.88; -4.10 -2.34 17.20; -2.04 5.89 38.62; -2.04 3.53 37.82; -6.13 1.17 36.98; -2.04 3.53 35.35; 0.00 4.71 34.51; -2.04 -1.19 33.68; 0.00 4.71 32.01; -2.04 5.88 31.18; -2.04 3.53 30.35; -2.04 5.88 28.69; -2.04 3.53 27.86; 0.00 4.70 27.03; -2.04 3.53 25.36; -6.13 1.17 24.54; -2.04 5.88 23.71; -6.12 1.17 22.04; -2.04 5.88 21.21; -2.05 3.53 20.37; -2.01 5.87 18.73; -2.05 3.53 17.88; -6.04 1.17 17.07; -0.67 4.23 6.00; -1.84 5.24 8.15; -2.13 3.72 10.32; -0.67 4.23 12.50; -1.85 5.24 14.64; -2.42 2.21 6.00; -3.59 3.21 8.15; -3.88 1.69 10.34; -2.42 2.21 12.51; -3.60 3.22 14.65; -5.92 -1.83 6.00; -0.97 2.71 8.15; -1.26 1.20 10.33; -5.91 -1.83 12.49; -0.96 2.71 14.63; -4.17 0.19 6.00; -5.34 1.19 8.15; -5.63 -0.32 10.33; -4.17 0.19 12.60; -5.37 1.19 14.75; -1.55 -0.32 6.00; -2.72 0.69 8.15; -3.01 -0.82 10.33; -1.56 -0.31 12.50; -2.69 0.71 14.75; -5.05 2.71 6.00; -0.09 0.18 8.15; -0.38 5.74 10.33; -5.05 2.70 12.51; -0.09 0.19 14.61; -3.30 4.73 6.00; -4.47 -1.33 8.15; -4.75 4.22 10.32; -3.30 4.73 12.49; -4.46 -1.36 14.70"}, "run_times": ["structure search with the learned potential PET-MAD and D3 (98 atoms): 77 s on 16 vCPUs (Intel Xeon).", "r²SCAN+rVV10 relaxation of the stack in our DFT code (98 atoms): 354 s on 16 vCPUs (AMD EPYC).", "r²SCAN+rVV10 gating of the stack with frozen ions in our DFT code (98 atoms): 892 s on 16 vCPUs (Intel Xeon).", "r²SCAN+rVV10 gating of the stack with relaxed ions in our DFT code (98 atoms): 975 s on 32 vCPUs (AMD EPYC).", "r²SCAN+rVV10 dielectric response of the bulk crystal in our DFT code (3 atoms): 11 s on 16 vCPUs (AMD EPYC).", "r²SCAN+rVV10 gating of the stack with relaxed ions in our DFT code (98 atoms): 3,231 s on 60 vCPUs (Intel Xeon)."]}